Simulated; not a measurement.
{"material": "amorphous Ge₅₀Ga₁₆S₃₄", "family": "selector and phase-change alloys", "design": {"base": "Ge", "second": "S", "second_percent": 34, "third": "Ga", "third_percent": 16, "fourth": null, "fourth_percent": 0}, "nominal_atomic_percent": {"Ga": 16.0, "Ge": 50.0, "S": 34.0}, "method": "One cell of this glass, which learned potentials quenched from the melt and DFT then relaxed. One cell's values scatter about the glass's. The melts were cooled under a load, which was chosen to bring six trial glasses near their measured densities. So fast a quench leaves more disorder than a real glass has, and the composition may really crystallise or unmix. VASP then calculated the cells in r²SCAN+rVV10 at one k-point, without spin. A cell counts as relaxed if no force is over 0.15 eV/Å. A learned potential proposes how the ions follow a strain or a field, and directions in which it slides are pinned. That can leave one cell's modulus a fifth too high. The moduli are Voigt's averages, an upper bound. Neighbours are counted within 0.4 Å of the sum of their covalent radii but not across four-membered rings, and their means are over the atoms. The mean bond length averages each kind of bond's median. The formation energy is from the elements' crystals and molecules, whose runs had their own cutoff and k-meshes, with no correction. The electrons' responses are plain r²SCAN's. The spectrum is of independent electrons on a finer mesh, with the empty bands raised by HSE06's shift. Tauc's line is fitted where α is 100,000 to 400,000 per cm. The index is at 1550 nm, from that spectrum alone. The index leaves out the defects' absorption, below the Tauc gap or under 0.25 eV in r²SCAN. A nearly gapless cell's index can be a fifth from the others'.", "check_against_measurements": {"summary": "Against measurements on chalcogenide films and glasses, this method's mean error, and its root-mean-square error in a change, were: density 3% low and 4% (32 cases, and 1 with no value); Young's modulus 14% low and 20% (32 cases); index 7% high and 11% (18 cases); dielectric constant κ 4% high and 24% (8 cases, and 2 with no value); Tauc gap 22% low and 29% (27 cases). Over amorphous materials of all sorts, they were 1% high and 2% for 50 bond lengths, and 1% high and 13% for 53 coordination numbers. Between like materials the Tauc gap did no better than predicting no change. There were too few cases to judge dielectric constant κ. No formation energy or thermal conductivity was compared.", "properties": {"density": {"bar": "met", "least_change_taken_as_resolved": "10%"}, "Young's modulus": {"bar": "missed, with an error in a change of 20%, against a bar of 13% and 44% for predicting no change", "least_change_taken_as_resolved": "22%"}, "refractive index": {"bar": "missed, with an error in a change of 11%, against a bar of 3.5% and 22% for predicting no change", "least_change_taken_as_resolved": "13%"}, "mean bond length": {"bar": "missed, with an error in a change of 2.7% among films, against a bar of 2% and 22% for predicting no change", "least_change_taken_as_resolved": "4%"}, "mean coordination number": {"bar": "missed, with an error in a change of 13% (15% among films), against a bar of 10% and 69% for predicting no change", "least_change_taken_as_resolved": "17%"}}, "failed": {"Tauc gap, between like materials": "an error in a change of 29%, against a bar of 9% and 24% for predicting no change"}}, "atoms_in_the_cell": {"Ga": 16, "Ge": 50, "S": 34}, "density_g_per_cm3": 4.29, "youngs_modulus_gpa": 64.47, "mean_coordination": 3.56, "mean_bond_length_angstrom": 2.411, "formation_energy_ev_per_atom": -0.192, "refractive_index": 3.978, "tauc_gap_ev": 0.601, "bulk_modulus_gpa": 44.46, "shear_modulus_gpa": 25.617, "hse06_gap_between_levels_at_gamma_ev": 0.582, "failures": ["It gave no response to a field. Its ε∞ was very uneven or far too large, as a level in the gap can make it, and is left out."], "structure_from_the_learned_potential": {"cubic_cell_side_angstrom": 13.214, "positions_angstrom": {"Ga": [[6.361, 3.093, 6.187], [8.176, 3.337, 10.451], [7.426, 10.531, 10.155], [6.622, 2.446, 2.427], [3.959, 11.323, 9.195], [7.623, 12.723, 0.501], [10.708, 0.874, 8.223], [10.849, 8.765, 5.989], [9.17, 9.615, 12.397], [2.364, 5.811, 0.791], [3.167, 2.947, 3.665], [12.134, 6.724, 8.659], [4.815, 4.673, 9.041], [3.395, 1.677, 7.635], [8.561, 6.664, 8.012], [11.128, 10.524, 9.59]], "Ge": [[8.488, 6.165, 0.109], [12.717, 13.079, 4.325], [6.817, 8.412, 4.901], [3.03, 12.054, 12.769], [3.995, 9.533, 13.199], [6.423, 7.718, 0.558], [11.359, 4.407, 8.234], [5.93, 3.58, 0.366], [11.388, 2.132, 11.372], [8.754, 2.706, 5.458], [1.909, 10.271, 4.386], [2.782, 13.045, 1.8], [13.007, 2.184, 5.185], [0.373, 13.131, 2.054], [0.638, 6.912, 10.42], [0.731, 9.332, 2.355], [13.059, 3.711, 3.189], [10.51, 6.299, 11.699], [11.787, 5.51, 2.046], [2.649, 8.023, 5.204], [9.763, 10.284, 7.58], [6.354, 12.273, 4.673], [2.576, 2.984, 11.174], [12.683, 2.12, 1.378], [9.345, 5.416, 2.361], [3.993, 8.35, 7.306], [10.997, 2.657, 6.604], [1.914, 0.574, 11.11], [10.625, 8.762, 3.613], [10.358, 12.88, 3.677], [12.739, 13.16, 11.205], [12.661, 7.472, 3.273], [8.562, 0.243, 5.24], [12.692, 9.157, 11.074], [8.834, 3.153, 3.063], [5.45, 12.936, 12.282], [4.673, 8.155, 3.698], [1.077, 4.935, 12.076], [10.411, 10.83, 2.353], [6.55, 7.912, 7.347], [2.903, 7.684, 9.499], [12.6, 11.066, 1.212], [4.814, 5.823, 0.423], [4.936, 2.226, 11.841], [12.129, 4.087, 13.001], [0.594, 6.462, 5.362], [10.363, 1.535, 2.082], [3.813, 11.739, 3.701], [8.79, 7.172, 3.995], [0.44, 11.082, 12.267]], "S": [[9.454, 1.439, 10.21], [2.794, 3.542, 8.889], [2.128, 2.038, 5.591], [9.197, 12.57, 7.283], [9.834, 6.523, 6.008], [4.512, 6.364, 10.485], [4.732, 10.064, 2.367], [12.587, 3.056, 9.588], [12.269, 12.562, 9.032], [8.076, 3.948, 12.666], [3.05, 9.719, 10.529], [8.984, 4.482, 8.67], [9.415, 11.401, 11.001], [7.713, 10.423, 4.508], [5.58, 5.091, 6.998], [9.513, 0.722, 0.167], [6.036, 2.84, 9.89], [5.442, 1.175, 6.999], [8.451, 10.538, 1.156], [3.256, 2.02, 1.59], [1.914, 4.836, 3.103], [5.342, 3.392, 4.086], [4.167, 10.587, 7.115], [11.119, 8.379, 12.684], [6.492, 0.129, 2.435], [0.3, 11.369, 5.578], [5.533, 6.362, 2.598], [2.505, 13.142, 8.925], [2.059, 8.273, 0.764], [7.356, 8.666, 11.401], [5.915, 12.264, 10.089], [10.09, 7.654, 9.447], [7.475, 10.05, 7.927], [12.86, 8.152, 6.985]]}}, "structure_relaxed_by_dft": {"cubic_cell_side_angstrom": 13.122, "positions_angstrom": {"Ga": [[6.309, 3.077, 6.154], [8.104, 3.293, 10.354], [7.36, 10.464, 10.098], [6.618, 2.39, 2.329], [3.935, 11.32, 9.098], [7.589, 12.593, 0.365], [10.628, 0.888, 8.27], [10.771, 8.756, 5.921], [9.133, 9.501, 12.312], [2.432, 5.791, 0.774], [3.125, 2.96, 3.634], [12.089, 6.672, 8.592], [4.734, 4.701, 8.954], [3.319, 1.729, 7.597], [8.533, 6.618, 7.978], [11.079, 10.377, 9.464]], "Ge": [[8.425, 6.074, 0.072], [12.633, 12.995, 4.355], [6.768, 8.312, 4.917], [3.059, 11.899, 12.733], [4.038, 9.492, 0.059], [6.452, 7.689, 0.526], [11.311, 4.364, 8.229], [5.856, 3.52, 0.319], [11.07, 1.921, 11.555], [8.71, 2.717, 5.418], [1.941, 10.21, 4.406], [2.81, 12.952, 1.813], [12.887, 2.224, 5.099], [0.394, 13.01, 2.102], [0.696, 6.85, 10.327], [0.758, 9.275, 2.375], [12.995, 3.674, 3.054], [10.464, 6.255, 11.663], [11.786, 5.525, 1.973], [2.637, 7.961, 5.186], [9.644, 10.253, 7.484], [6.306, 12.256, 4.538], [2.405, 3.018, 11.059], [12.702, 2.08, 1.216], [9.356, 5.401, 2.318], [3.99, 8.323, 7.264], [10.931, 2.639, 6.597], [1.806, 0.573, 11.092], [10.565, 8.735, 3.557], [10.277, 12.771, 3.652], [12.539, 12.951, 11.152], [12.598, 7.419, 3.304], [8.494, 0.254, 5.199], [12.665, 9.064, 10.988], [8.813, 3.129, 2.995], [5.38, 12.904, 12.162], [4.658, 8.01, 3.712], [1.035, 5.006, 12.021], [10.357, 10.776, 2.276], [6.488, 7.792, 7.347], [2.916, 7.703, 9.439], [12.555, 10.981, 1.185], [4.874, 5.782, 0.463], [4.774, 2.259, 11.69], [11.907, 4.235, 12.812], [0.553, 6.451, 5.423], [10.394, 1.534, 2.071], [3.847, 11.617, 3.68], [8.73, 7.144, 3.938], [0.524, 10.965, 12.157]], "S": [[9.203, 1.29, 10.128], [2.664, 3.617, 8.789], [2.083, 2.01, 5.524], [9.072, 12.491, 7.236], [9.795, 6.512, 5.965], [4.529, 6.393, 10.42], [4.815, 9.929, 2.382], [12.358, 3.026, 9.664], [12.214, 12.431, 8.907], [8.043, 3.819, 12.591], [2.96, 9.742, 10.427], [8.892, 4.405, 8.544], [9.379, 11.281, 10.922], [7.602, 10.364, 4.544], [5.415, 5.088, 6.853], [9.588, 0.584, 0.166], [5.934, 2.873, 9.779], [5.357, 1.146, 6.942], [8.364, 10.416, 1.153], [3.146, 2.042, 1.54], [1.917, 4.876, 3.096], [5.321, 3.196, 4.047], [4.172, 10.558, 7.02], [11.099, 8.324, 12.658], [6.426, 0.071, 2.305], [0.401, 11.339, 5.639], [5.517, 6.214, 2.692], [2.436, 13.109, 8.885], [2.096, 8.242, 0.794], [7.297, 8.547, 11.321], [5.894, 12.239, 9.976], [10.043, 7.564, 9.454], [7.377, 9.96, 7.874], [12.777, 8.207, 6.997]]}}, "run_times": ["melt and quench on a learned NEP in LAMMPS, and an anneal on PET-MAD-S 1.6, 6 runs (100 atoms): 838 to 1,023 s each on 4 vCPUs (Intel Xeon).", "r²SCAN+rVV10 relaxation in VASP, 6 runs (100 atoms): 301 to 524 s each on 16 vCPUs (AMD EPYC, Intel Xeon).", "r²SCAN response to a field in VASP, 4 runs (100 atoms): 944 to 2,172 s each on 16 vCPUs (AMD EPYC, Intel Xeon).", "r²SCAN+rVV10 force constants in VASP, 4 runs (100 atoms): 378 to 482 s each on 16 vCPUs (AMD EPYC, Intel Xeon).", "r²SCAN+rVV10 elastic constants in VASP, 6 runs (100 atoms): 558 to 1,674 s each on 16 vCPUs (AMD EPYC, Intel Xeon).", "HSE06 levels in VASP, 4 runs (100 atoms): 117 to 284 s each on 16 vCPUs (AMD EPYC, Intel Xeon).", "r²SCAN optical spectrum in VASP, 4 runs (100 atoms): 330 to 769 s each on 16 vCPUs (AMD EPYC, Intel Xeon)."]}